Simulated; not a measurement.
{"formula": "KTlBr4", "space_group": "Pnna", "property": "relaxed structure and formation energy", "method": {"name": "r²SCAN+rVV10", "program": "dft", "known_error": "On compounds with a large volume per atom in our tests, it missed measured formation enthalpies by 0.06 eV per atom and volumes by 1.7% on average. Its competing phases and elements may have used one too. Put on one zero, their energies agreed within 0.13 meV per atom in nine of ten, but about one magnetic run in fifty ended in another state."}, "notes": ["A learned potential took the relaxation's first steps, and DFT finished it. No distortion of lower symmetry was looked for, except any that an order of spins or orbitals brings, so the crystal may be unstable against one.", "The values with spin–orbit coupling rest on a further run, with no atom moved. All the others leave it out.", "The hull is built from a list of measured and predicted phases of these elements, in the same method. Most of those were relaxed by a learned potential and then loosely by DFT, which in a few left the potential's cell as it was.", "Without spin–orbit coupling, which lowers free atoms of Tl, Pb, Bi and Po, the cohesive energy is too high.", "A label such as Br1 counts that element's sites, in the structure's order.", "The formation energy is relative to bcc K, hcp Tl and solid Br₂.", "The gap of a halide in r²SCAN+rVV10 is typically 25 to 35% too narrow, by our tests.", "With spin–orbit coupling a gap in r²SCAN+rVV10 is usually too narrow, so it needn't be nearer the real one than the gap without."], "values": {"formation_energy_eV_per_atom": -1.072, "energy_above_hull_meV_per_atom": 0, "cohesive_energy_eV_per_atom": 2.61, "band_gap_eV": 2.08, "gap_is_direct": true, "least_direct_gap_eV": 2.08, "density_g_per_cm3": 4.46, "volume_Å3_per_atom": 34.95, "magnetic_order": "none", "formation_energy_with_spin_orbit_eV_per_atom": -1.065, "band_gap_with_spin_orbit_eV": 1.96, "least_direct_gap_with_spin_orbit_eV": 1.96, "dimensions_of_bonding": 3, "is_polar": false, "nearest_neighbours_Å": {"Tl–Br": 2.59, "K–Br": 3.33}, "neighbours": {"K": "8 Br (2 at 3.33, 4 at 3.38 and 2 at 3.39 Å) [KBr₈ triangular dodecahedron]", "Tl": "4 Br (2 at 2.59 and 2 at 2.60 Å) [TlBr₄ tetrahedron, angles 101 to 116°]", "Br1": "1 Tl at 2.60 Å and 2 K at 3.33 and 3.39 Å", "Br2": "1 Tl at 2.59 Å and 2 K at 3.38 Å"}, "lowest_mixture_of_other_formulas": [{"formula": "K3TlBr6", "space_group": "P2_1/c", "share_of_atoms": 0.556, "formation_energy_eV_per_atom": -1.431, "structure_is_from": "Alexandria"}, {"formula": "TlBr3", "space_group": "C2/m", "share_of_atoms": 0.444, "formation_energy_eV_per_atom": -0.577, "structure_is_by_analogy": true}], "energy_above_that_mixture_meV_per_atom": -21}, "structure": {"cell": {"a": 7.927, "b": 10.193, "c": 10.382}, "sites": [["K", "4d", 0.1779, 0.25, 0.25], ["Tl", "4c", 0.25, 0, 0.676], ["Br", "8e", 0.0088, 0.5462, 0.3232], ["Br", "8e", 0.1421, 0.6968, 0.959]], "relaxed_in": "r²SCAN+rVV10", "before_relaxation": {"source": "a calculated one from the Materials Project", "space_group": "Pnna", "cell": {"a": 8.005, "b": 10.496, "c": 10.542}, "sites": [["K", "4d", 0.181, 0.25, 0.25], ["Tl", "4c", 0.25, 0, 0.677], ["Br", "8e", 0.0092, 0.5416, 0.3207], ["Br", "8e", 0.1471, 0.6937, 0.955]]}}, "notes_on_the_results": {"notes": ["Another structure of this formula, one built by analogy with a form of KTlCl₄, in space group I4_1/a, lies 5 meV per atom above the crystal, which counts as a tie, and has nearly the same volume.", "No moments survive from a start with parallel spins.", "The band gap is direct, at Γ."]}, "run_times": {"relaxation_and_ground_state": ["r²SCAN+rVV10 single point, 2 runs (24 atoms): 11 s (54 k-points) and 13 s (3×3×3 k-mesh, spin-polarised) on 16 vCPUs (AMD EPYC).", "r²SCAN+rVV10 single point (24 atoms, 12 k-points): 18 s on 4 vCPUs (AMD EPYC).", "r²SCAN+rVV10 relaxation (24 atoms, 3×3×3 k-mesh, 7 steps): 17 s on 16 vCPUs (AMD EPYC).", "r²SCAN+rVV10 single point with band energies, 2 runs (24 atoms, 3×3×3 k-mesh): 8 s (bands at 4 k-points) and 20 s (bands at 47 k-points) on 16 vCPUs (AMD EPYC).", "r²SCAN+rVV10+SOC single point with band energies, 2 runs (24 atoms, 12 k-points): 29 s (bands at 13 k-points) and 29 s (with a search for the band edges over many further k-points) on 16 vCPUs (AMD EPYC).", "Together these used 35 vCPU-minutes."]}}